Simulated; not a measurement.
{"material": "amorphous Ta₅₁Ti₂₈Al₁₆Nb₅ oxide", "nominal_atomic_percent": {"Al": 5.0, "Nb": 1.56, "O": 68.75, "Ta": 15.94, "Ti": 8.75}, "how_its_cells_were_made": "The learned potential PET-MAD-S 1.6 cooled 6 melts of about 98 atoms (starting temperature 3900 to 4400 K) at 87 to 97 K/ps, with its pressure corrected to DFT's, to 45% of their starting temperature, and then to 300 K in a few ps. VASP, in r²SCAN+rVV10 without spin, then relaxed each glass's atoms and volume at 0 K. Springs kept the hot anions from pairing. So fast a quench leaves more disorder than a real glass has, and the composition may really crystallise or unmix.", "cell": "Number 2 of 6. One cell's values scatter about the glass's.", "atoms_in_the_cell": {"Al": 5, "Nb": 2, "O": 66, "Ta": 15, "Ti": 8}, "structure": {"method": "A learned potential's quench, last relaxed in r²SCAN+rVV10 by our DFT code.", "cubic_cell_side_angstrom": 10.737, "positions_angstrom": {"Al": [[4.07, 6.62, 2.17], [0.61, 2.66, 4.65], [2.98, 2.54, 10.58], [2.21, 10.23, 10.15], [8.31, 6.43, 10.71]], "Nb": [[8.67, 4.39, 5.1], [1.43, 4.54, 2.54]], "O": [[8.82, 9.24, 9.35], [2.65, 4.43, 6.95], [3.95, 0.69, 3.18], [0.36, 8.95, 1.9], [1.06, 6.24, 3.8], [8.21, 9.77, 1.33], [3.08, 9.84, 0.81], [6.49, 7.29, 5.58], [10.06, 8.55, 4.31], [10.0, 3.19, 5.58], [8.56, 3.81, 3.22], [8.92, 1.14, 3.88], [3.14, 5.08, 2.28], [1.54, 5.43, 9.57], [0.29, 2.85, 2.92], [6.76, 4.45, 4.66], [4.33, 1.86, 0.68], [2.69, 7.71, 2.45], [1.55, 1.84, 7.29], [10.12, 0.64, 1.19], [7.46, 1.66, 1.49], [5.32, 8.63, 8.63], [6.57, 0.23, 8.47], [3.65, 6.21, 5.04], [2.39, 9.67, 3.81], [1.69, 4.1, 4.59], [5.48, 5.86, 3.11], [1.4, 1.13, 4.76], [3.41, 3.49, 9.13], [2.63, 6.87, 7.48], [3.77, 2.12, 5.7], [7.27, 9.57, 4.02], [5.64, 10.57, 5.99], [0.25, 5.42, 1.42], [6.25, 1.45, 3.9], [0.48, 10.07, 9.91], [2.04, 1.22, 9.88], [8.19, 4.94, 7.09], [4.23, 6.97, 0.4], [1.52, 7.87, 5.53], [6.93, 3.15, 8.91], [0.12, 2.91, 9.17], [5.67, 3.47, 2.2], [4.91, 5.69, 8.97], [1.71, 3.46, 0.72], [7.54, 5.25, 1.0], [8.43, 9.86, 6.14], [7.22, 6.35, 9.21], [0.25, 5.58, 6.73], [9.11, 6.12, 4.86], [5.03, 8.18, 2.65], [4.15, 1.17, 8.17], [9.54, 3.31, 0.67], [0.5, 10.12, 7.25], [3.2, 9.92, 6.34], [5.64, 10.3, 1.76], [9.38, 0.82, 8.33], [9.58, 5.53, 9.57], [8.84, 7.64, 6.93], [7.58, 1.89, 6.42], [9.53, 7.57, 0.43], [6.83, 7.71, 0.49], [0.2, 7.85, 8.18], [2.9, 9.43, 8.74], [5.44, 4.73, 6.71], [7.8, 7.39, 3.15]], "Ta": [[1.87, 5.83, 5.65], [6.63, 4.79, 8.15], [5.5, 5.86, 5.07], [4.92, 10.31, 7.65], [5.62, 1.55, 2.03], [1.81, 8.71, 7.31], [7.48, 0.59, 4.97], [3.11, 0.54, 4.9], [6.89, 8.77, 2.2], [8.39, 8.1, 4.95], [1.13, 8.24, 3.45], [9.28, 2.0, 2.06], [0.12, 4.31, 10.5], [9.86, 9.39, 0.45], [5.53, 7.29, 9.89]], "Ti": [[7.7, 1.56, 8.18], [3.77, 9.57, 2.37], [3.15, 2.58, 7.39], [6.92, 4.65, 2.55], [2.98, 5.31, 8.58], [9.5, 9.38, 7.75], [0.49, 1.23, 8.68], [9.85, 6.36, 7.83]]}}, "density": {"method": "The volume that VASP's r²SCAN+rVV10 gave after the learned potential's quench.", "known_error": "It was 4% from the measured density (root mean square) in 45 oxide glasses and dense films.", "g_per_cm3": 6.0}, "thermal_conductivity": {"method": "Calculated by the harmonic theory of Allen and Feldman, in r²SCAN+rVV10 without spin, by our plane-wave PAW DFT code. That relaxed the cell's atoms again at its volume, to 0.003 eV/Å, and found its force constants by perturbation theory, at 500 eV and Γ. They were interpolated to 4×4×4 wavevectors, with the long-ranged forces of the Born charges. A mode's diffusivity sums its couplings to the others by the heat flux, and we gave that sum's delta function a Gaussian's standard deviation of 1.2 meV, which is four spacings of the lower half of the modes. The modes have Bose–Einstein statistics, and the structure is frozen at every temperature. Anharmonicity, the long free paths of sound waves, any electrons' heat and a film's interfaces are left out.", "known_error": "It usually reads low, and it failed its check on films. For about 55 bulk oxide glasses at room temperature, it gave a median 0.8 of the measured value, and 0.65 to 1.1 for eight in ten. About a quarter of those were measured as diffusivities, which we multiplied by our own heat capacities. For 19 oxide and nitride films the median was 0.8 too, but that range was 0.5 to 1.6, and it predicted the changes between one laboratory's films no better than assuming none. In–Zn and In–Ga–Zn oxides read 0.45 to 0.75, and no oxide of Hf or Zr could be checked. Other temperatures are nearly unchecked, and the cold values can be much lower still, as Si₃N₄'s was at 100 K.", "at_300_k_w_per_m_k": 0.788, "along_x_y_and_z_at_300_k_w_per_m_k": [0.785, 0.794, 0.785], "by_temperature_w_per_m_k": {"100 K": 0.373, "150 K": 0.527, "200 K": 0.64, "250 K": 0.725, "300 K": 0.788, "400 K": 0.873, "500 K": 0.923, "600 K": 0.954}}, "dielectric_response": {"method": "Perturbation theory in r²SCAN+rVV10 by our DFT code, on a shifted 2×2×2 mesh, with the ions' part from the harmonic modes at Γ. One soft mode can dominate that part in a cell.", "known_error": "These weren't themselves checked against measurements. In 356 oxide cells both constants were a median 2% above those of a method in VASP, whose static constant erred by about 25% against measured oxides. That one was 1.6 to 1.8 times too high for five of nine films with much La or Zr, and only 0.4 to 0.6 of the four highest measured constants, those of Nb₂O₅, SrTa₂O₆, LaLuO₃ and a bismuth borate.", "electronic_dielectric_constant": 4.3, "static_dielectric_constant": 19.2, "mean_born_charges_e": {"Al": 3.42, "Nb": 5.19, "O": -2.4, "Ta": 6.28, "Ti": 4.61}}, "run_times": ["r²SCAN+rVV10 relaxation, perturbation theory with a field and Allen–Feldman sums in our DFT code (96 atoms): 488 s on 16 vCPUs (AMD EPYC)."]}